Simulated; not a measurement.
{"formula": "Th2RhB10", "space_group": "Pbam", "property": "orbital make-up of the electronic states", "method": {"name": "r²SCAN, with Löwdin's projections of the states", "program": "our DFT code", "known_error": "In our tests on 61 crystals, our DFT code and VASP agreed within 0.05 eV on a centre and 1 point on a share nine times in ten, but another choice of orbitals often changes a share by 10 to 60% of itself, and typically moves a centre by 0.1 eV, or by 0.3 for an early metal's d and 0.7 for a metal's p."}, "notes": ["Our DFT code projects the states on free atoms' orbitals, made orthogonal by Löwdin's method, and our own script averages over energy, so counts and shares are approximate.", "A shell's centre is the mean energy of the middle 80% of its filled states, over all its element's atoms, and its marks are the means around their 10% and 90% points. Its count includes its share of the bonds, so a formally empty shell has one too.", "Energies are from the Fermi level, and states are counted down to −12 eV, or −17 for Th 6d and B 2p. A shell may have gaps between its marks, so its centre is a mean and needn't be a level. Weight in a distant band can pull a mark far out, and the centre too.", "Densities of states are of both spins, and are converged to about 5%, except beside narrow peaks and in dips. Those at the Fermi level are averaged over about 0.1 eV, so beside a steep edge they take in its tail.", "The rest of the states lies in shells that aren't named, such as most elements' outer s, or in no orbital, as between the atoms. Most metals' empty p shells aren't projected on, so their neighbours' counts and shares take in part of that weight.", "The d shell of Th is wide enough to take in part of the neighbours' states, so its weight in the filled states and at the Fermi level can be too high.", "The f shell of Th is empty in the free atom, so its count is mixed in from other states, and its weight in the filled states and at the Fermi level depends much on the projection.", "These states are calculated without spin–orbit coupling, which would split Th 5f and Th 6d."], "structure": {"cell": {"a": 5.721, "b": 11.435, "c": 4.195}, "sites": [["Th", "4g", 0.2033, 0.364, 0], ["Rh", "2b", 0, 0, 0.5], ["B", "4h", 0.0533, 0.1924, 0.5], ["B", "4h", 0.1187, 0.543, 0.5], ["B", "4h", 0.1375, 0.6973, 0.5], ["B", "8i", 0.2165, 0.1187, 0.1983]], "relaxed_in": "r²SCAN", "starting_structure": "a calculated one from the Alexandria database"}, "values": {"filled_shells": {"Th 6d": {"electrons_per_atom": 2.2, "centre_eV": -4.49, "lower_mark_eV": -10.0, "upper_mark_eV": -0.8}, "Th 5f": {"electrons_per_atom": 0.7, "centre_eV": -2.6, "lower_mark_eV": -6.6, "upper_mark_eV": -0.3}, "Rh 4d": {"electrons_per_atom": 7.9, "centre_eV": -3.96, "lower_mark_eV": -6.8, "upper_mark_eV": -2.0}, "B 2p": {"electrons_per_atom": 2.4, "centre_eV": -5.44, "lower_mark_eV": -11.1, "upper_mark_eV": -2.1}}, "states_at_the_fermi_level_per_eV_per_atom": 0.18, "mean_states_per_eV_per_atom_in_ranges_from_the_fermi_level": {"−1.5 to 0 eV": 0.17, "−0.3 to 0 eV": 0.14, "0 to 0.3 eV": 0.21, "0 to 1.5 eV": 0.29}, "shares_at_the_fermi_level_percent": {"B 2p": 37, "Th 5f": 24, "Th 6d": 22, "Rh 4d": 13, "the rest": 5}, "states_at_the_fermi_level_per_eV_per_atom_of_its_element": {"Th 6d": 0.25, "Th 5f": 0.27, "Rh 4d": 0.29, "B 2p": 0.083}}, "ground_state": {"method": "r²SCAN", "program": "our DFT code", "energy_above_hull_meV_per_atom": 0, "magnetic_order": "none"}, "notes_on_the_results": {"notes": ["Within 1.5 eV of the Fermi level the density of states, per eV and atom and averaged over about 0.1 eV, is highest (0.37) at +1.20 eV. Within 1.5 eV of the Fermi level it is lowest (0.12) at the lower end of that range."]}, "run_times": {"this_property": ["Our DFT code, r²SCAN single point with density of states (26 atoms, 162 k-points, 1,152-point k-mesh for the density of states): 56 s on 16 vCPUs (Intel Xeon)."]}}